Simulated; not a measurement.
{"formula": "Cu2HgGeSeS3", "space_group": "Cm", "property": "surface energy and band edges", "of": {"face": "(1 1 0)", "terminations": ["Hg, with Se at 0.67 Å beneath it as cut", "S, with Cu at 0.67 Å, S at 1.31 Å and Ge at 1.74 Å beneath it as cut"]}, "method": {"name": "r²SCAN on a slab", "program": "dft"}, "notes": ["The cut breaks 6.0 Hg–S (2.57 to 2.60 Å), 3.0 Cu–S (2.29 Å) and 3.0 Cu–Se (2.44 Å) bonds per nm², for the two new faces together.", "The slab's two sides differ, so its energy and stress are their means, and any pair of numbers is in the order of the terminations.", "The slab is bare and stoichiometric. A learned potential (PET-OMat) chose its cut.", "The values leave out spin–orbit coupling.", "The remaining notes are on the crystal's structure and ground state.", "r²SCAN puts Cu's and Ag's filled d levels too high, so such a compound's gap is typically 0.6 to 1.1 eV too narrow, and can close."], "caution": "Some of these results are doubtful; see the notes after them.", "structure": {"cell": {"a": 7.894, "b": 7.877, "c": 6.596, "beta": 126.21}, "sites": [["Cu", "4b", 0, 0.2351, 0], ["Hg", "2a", 0.4911, 0, 0.4839], ["Ge", "2a", 0.9815, 0, 0.4806], ["Se", "2a", 0.3548, 0, 0.7649], ["S", "2a", 0.8938, 0, 0.7505], ["S", "4b", 0.3546, 0.2751, 0.2156]], "relaxed_in": "r²SCAN", "starting_structure": "a calculated one from the Open Quantum Materials Database", "slab": {"atoms": 40, "thickness_A": 24.8, "surface_cell": {"a": 5.58, "b": 6.6, "gamma": 114.7}}}, "values": {"mean_surface_energy_J_per_m2": null, "ionisation_energy_eV": null, "electron_affinity_eV": null}, "ground_state": {"method": "r²SCAN", "program": "dft", "energy_above_hull_meV_per_atom": 24, "magnetic_order": "none"}, "notes_on_the_results": {"notes": ["As cut, the slab seems to have an electric field inside, from a polar cut or from charge that passes between its sides, and it wasn't relaxed. Another termination of this face needn't have one. Such a field tilts a slab's levels, and makes its energy depend on its thickness. So its figures are unreliable, and none is given as a value."], "on_the_method": {"known_error": "None applies, since it gives no value."}}, "run_times": {"this_property": ["The learned potential PET-OMat, first guess at the structure, which DFT may not use (8 atoms): 7 s on 4 vCPUs (Intel Xeon).", "The learned potential PET-OMat, screening and relaxations of candidate slabs, 4 runs (at most 128 atoms): from 38 s (1 face) to 4.0 min (13 faces) on 16 vCPUs, summing to 7.6 min.", "r²SCAN single point, 26 runs: from 23 s (16 atoms, 105 k-points) to 8.6 min (80 atoms, 54 k-points, cell with vacuum) on 16 vCPUs (AMD EPYC), summing to 54 min.", "r²SCAN single point, 4 runs (8 atoms): from 31 s (225 k-points) to 43 s (210 k-points) on 4 vCPUs (AMD EPYC), summing to 2.6 min.", "r²SCAN relaxation in a fixed cell, 4 runs (12 k-points, cell with vacuum): from 92 s (48 atoms, 5 steps) to 4.6 min (80 atoms, 6 steps) on 16 vCPUs (AMD EPYC), summing to 12 min.", "r²SCAN single point with band energies, 2 runs (80 atoms, 15 k-points, bands at 17 k-points, cell with vacuum): 4.5 to 4.8 min each on 16 vCPUs (AMD EPYC).", "r²SCAN single point with band energies, 2 runs (8 atoms, bands at 1 k-point): 20 s (100 k-points) and 21 s (128 k-points) on 4 vCPUs (AMD EPYC).", "HSE06 single point with band energies, 2 runs (8 atoms, 100 k-points): 59 s (bands at 3 k-points) and 66 s (bands at 5 k-points) on 16 vCPUs (AMD EPYC).", "HSE06 single point, 3 runs: from 47 s (8 atoms, 100 k-points) to 84 min (48 atoms, 6 k-points, cell with vacuum) on 16 vCPUs (AMD EPYC), summing to 2.7 h.", "Together these used 66 vCPU-hours.", "These runs were for 7 cuts of its faces together."]}}